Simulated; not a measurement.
{"title": "Selective deposition: binding and first reactions of Et₂S₂ [diethyl disulfide] on methylated amorphous SiO₂ (a model of SiOCH), with 2.8 Si–CH₃ and 1.4 OH per nm²", "series": [{"series": "Selective deposition: Et₂S₂ [diethyl disulfide] on each surface", "what_changes": "the surface"}, {"series": "Selective deposition: each inhibitor on methylated amorphous SiO₂ (a model of SiOCH), with 2.8 Si–CH₃ and 1.4 OH per nm²", "what_changes": "the inhibitor"}], "method": {"slab": "The slab was cut from a glass that the learned potential PET-MAD-S 1.6 quenched from the melt, and that r²SCAN+rVV10 relaxed to zero stress. Its lower part is held, and the cut bonds there are capped with H or OH. That potential chose which silanols to condense, and CH₃ then took the place of four of the six OH that were left. One OH lies in the open, and the other is sheltered, on a Si that also bears a CH₃. r²SCAN+rVV10 relaxed that, and found none of a learned potential's annealed forms lower. For this record DFT relaxed all but the 34 held atoms of the slab's 109 (Si₂₉C₄H₂₀O₅₆), in a periodic cell of 12.05 by 12.04 Å at 91° (1.45 nm²) that is 32.5 Å high.", "dft": "Plane-wave PAW DFT, with a cutoff of 540 eV (around which the plane waves fade out), the Γ point alone, Gaussian smearing of 0.01 eV and a dipole correction. Each gas is one molecule in a box, at the same cutoff. Structures were converged on r²SCAN+rVV10's own forces, to 0.03 eV/Å unless a doubt says otherwise, by our optimiser, in which a learned potential only chooses the next point. Each energy is then a single point with a search for lower electronic states, magnetic ones included. The values in HSE06-D3(BJ), optB88-vdW, rev-vdW-DF2 and ωB97M-V are such single points on r²SCAN+rVV10's structures, and not those methods' own minima or saddles.", "search_for_poses": "Poses of the whole molecule were proposed by the learned potential PET-MAD-S 1.6.0 and another learned potential, from 240 starts and by brief heating. DFT relaxed 6 of the lowest. The bound state is the lowest that stayed whole, of those and of the reactions' own starts, and a lower one may exist.", "search_for_reactions": "None of the sorts of reaction that we search suits this molecule and face, so only its binding was calculated. That doesn't show that it can't react.", "states": "All of these are r²SCAN+rVV10's, unless a key names another method. An atom's number is its place in the cell, and a bonded neighbour is any atom within about 1.3 times the sum of the covalent radii, which at a saddle can be a mere contact. An imaginary wavenumber is from DFT's curvature along a direction that the optimiser's model gave, so its size is a lower limit. A slab's gap and edges are those of the whole thin slab at its k-points, surface states and underside included, so they aren't the material's own. Where a molecule has no bound empty level, its LUMO is a state of its box. The dipole is the whole cell's, and is positive where its positive end is on top. Positions are those of the molecule and the atoms that hold it, with the vacuum along +z."}, "known_errors": ["This method's transition states missed our check against measurements: r²SCAN+rVV10 put 18 of 19, mostly of small molecules on silicon and metals, lower against the gas than experiments do, and was off by 0.38 eV on average (76% of their mean size, or 3.7 decades in a rate at 250 °C), and rev-vdW-DF2 by 0.30 eV (59%). A second check judged r²SCAN+rVV10's mean errors by pass marks that we fixed beforehand. Its measurements are mostly of small molecules, and its desorptions mostly of weakly bound ones, near 200 K. The 55 free-energy barriers to desorption from metals were 22% off, mostly too high, which passes, but is no better than guessing one value for all (rev-vdW-DF2 was 30% off, mostly too low, and misses). Without Au and Ag r²SCAN+rVV10's error is 32%, which would miss. The 31 on bare oxides and graphite were 18% off, which passes (rev-vdW-DF2 was 29% off, and misses). The 20 prefactors of desorption were 1.5 decades off, mostly too high, which only just passes, but is no better than guessing one value for all. The 16 free-energy barriers to a first reaction on metals were 26% off, mostly too low, which misses (rev-vdW-DF2 was 26% off, mostly too low, and misses). The 14 free-energy barriers to a layer's decomposition on metals were 51% off, mostly too high, which misses, and is no better than guessing one value for all (rev-vdW-DF2 was 50% off, and misses). The worst was four times too high, in a perfect layer that left its fragments no free site, and 3 more layers gave no value. The 10 chances that a precursor reacts at a collision were 4.2 decades off, too high in 8, which misses, and is no better than guessing one value for all (rev-vdW-DF2 was 4.0 decades off, too high in 8, and misses). About half of those references are our estimates from the dose that saturates a face, whereas the calculation is for its best site. The 12 chances that H₂ or CH₄ reacts at a collision with a metal were 1.6 decades off, too high in 12, which passes (rev-vdW-DF2 was 1.0 decades off, too high in 10, and passes). The 43 full layers' densities were 27% off, which misses. On metals the outcome was right for 42 of 43 molecules that react on heating, and 18 of 27 that leave whole, which misses. Another 5 of its slowest cases hadn't ended. No rate was checked for a precursor of Mo, Ru or Hf, on a native oxide, or for any precursor on a layer.", "In r²SCAN+rVV10, 39 bound states moved by 0.02 eV on average (1% of the binding), and by 0.2 eV at most. The tops of 34 fastest reactions moved by 0.11 eV (11% of the barrier): four were lower by 0.1 to 0.5 eV, and three were higher, the worst by 0.8 and 1.2 eV. Once a slower reaction's top fell by 0.5 eV, which made it the fastest. Both searches share their potentials and their rules for sites, so they can miss the same path.", "Outside the rates, energies are electronic ones, extrapolated to no smearing, with no zero-point, thermal or entropy terms and no spin–orbit coupling. They hold for this slab and coverage, and the slab's size wasn't varied for this case.", "The face is one ideal slab, without steps, defects or impurities other than any that its description names, and it carries one such molecule in each cell.", "These are calculated steps on ideal slabs, and no forecast of whether or where a film grows, even where the methods agree. A rule that we built on such steps called 22 of 50 published cases of selective deposition rightly (44%), where always saying “no selectivity” gets 25.", "The SiOCH slab may not be in its lowest form. "], "doubts": ["This is one patch of 1.5 nm² of one glass, whose sites differ from each other and from other patches'. It has strained small rings, and hollows about 5 Å deep. Its methyls are all on top, where a real low-k film also has them inside, and often pores."], "binding": {"value": {"quantity": "adsorption energy, which is negative where it binds. With its sign turned it's the barrier to desorption, if none lies in the way of adsorption", "eV": {"r²SCAN+rVV10": -0.75, "HSE06-D3(BJ)": -0.88, "optB88-vdW": -0.96, "rev-vdW-DF2": -0.71, "ωB97M-V": -0.8}, "agreement": "The slab's 5 methods with dispersion agree on the sign, and span 0.25 eV, or 33% of r²SCAN+rVV10's value."}, "relaxed_poses_above_the_lowest_in_r²SCAN+rVV10_eV": "0.00, 0.00, 0.01, 0.01, 0.21, 0.21. These are the relaxations' own energies, before any search for a lower magnetic state.", "held_by": "1 hydrogen bond between its S and the face's H", "shortest_distances_Å": {"its S to the face's H": 2.23}, "states": {"the surface alone": {"bonded_neighbours_Å": {"Si67": "O76 1.60, O59 1.62, O73 1.63, O61 1.63", "H107": "O106 0.96"}, "bader_charges_e": {"Si67": 3.36, "H107": 0.61}, "gap_eV": {"r²SCAN+rVV10": 6.29, "HSE06-D3(BJ)": 7.33}, "band_edges_from_the_vacuum_eV": {"r²SCAN+rVV10": {"highest_filled": -7.73, "lowest_empty": -1.43}, "HSE06-D3(BJ)": {"highest_filled": -8.57, "lowest_empty": -1.24}}, "dipole_e_Å": -0.13}, "the free molecule": {"bonded_neighbours_Å": {"S112": "C111 1.83, S113 2.03", "S113": "C114 1.83, S112 2.03"}, "bader_charges_e": {"S112": -0.04, "S113": -0.04}, "homo_lumo_gap_eV": {"r²SCAN+rVV10": 4.8, "HSE06-D3(BJ)": 5.65}}, "the bound molecule": {"bonded_neighbours_Å": {"Si67": "O76 1.60, O59 1.62, O61 1.63, O73 1.63", "H107": "O106 0.97", "S112": "C111 1.83, S113 2.04", "S113": "C114 1.83, S112 2.04"}, "bader_charges_e": {"Si67": 3.36, "H107": 0.61, "S112": -0.04, "S113": -0.07, "sum over the atoms from the gas": 0.06}, "gap_eV": {"r²SCAN+rVV10": 4.55, "HSE06-D3(BJ)": 5.34}, "dipole_e_Å": -0.01}}, "vibrations": {"method": "r²SCAN+rVV10, harmonic, with imaginary wavenumbers written as negative", "moving_atoms": "C4H10S2", "zero_point_energy_less_the_reactants_eV": 0.03, "wavenumbers_per_cm": [3124, 3121, 3099, 3095, 3093, 3089, 3039, 3023, 3023, 3017, 1497, 1484, 1482, 1477, 1451, 1443, 1399, 1388, 1283, 1280, 1264, 1261, 1072, 1068, 1048, 1046, 979, 969, 767, 762, 635, 633, 513, 376, 360, 288, 277, 211, 199, 127, 114, 96, 83, 67, 54, 48, 40, 28]}, "positions_Å": "O59 16.21 -2.80 12.87; O61 14.99 -0.43 13.24; Si67 15.59 -1.76 13.95; O73 14.50 -2.54 14.88; O76 16.77 -1.35 14.95; O106 11.00 0.87 15.95; H107 11.92 0.60 16.11; C110 15.81 3.16 15.05; C111 15.82 2.91 16.54; S112 14.22 2.30 17.18; S113 14.13 0.42 16.43; C114 14.72 -0.66 17.78; C115 16.13 -0.34 18.24; H116 15.04 3.89 14.77; H117 15.61 2.24 14.51; H118 16.78 3.54 14.71; H119 16.59 2.20 16.83; H120 15.99 3.83 17.11; H121 14.00 -0.60 18.60; H122 14.66 -1.65 17.33; H123 16.17 0.66 18.67; H124 16.83 -0.39 17.40; H125 16.44 -1.05 19.00"}, "rates": {"about": "Rates are by transition-state theory, from each named method's energies on r²SCAN+rVV10's structures, with a value for each temperature. The spread is the range of the methods' logarithms. rev-vdW-DF2 and optB88-vdW are close kin, so their agreement shows little. Gases are ideal, with their translation, rigid rotation, symmetry number and spin. Calculated vibrations are r²SCAN+rVV10's harmonic ones, of the whole molecule and of the surface's light atoms that it engages. A small imaginary one counts as real, and any under 50 cm⁻¹ is raised to that. Every site is taken to cover 0.2 nm², to match the calculated one, to ignore its neighbours and to trap each molecule that strikes it while it's empty. Desorption follows from that by detailed balance. “At once” marks a constant over kT/h, about 10¹³ s⁻¹, where this theory fails and no spread is given. Tunnelling, other conformers and a weakly bound molecule's free gliding are left out, so the spread isn't the whole error. These are single steps on an ideal face, and not rates of growth.", "celsius": [150, 250, 350, 450], "gas_pressure_Pa": 10, "log10_collisions_with_a_site_per_second": [4.4, 4.3, 4.3, 4.2], "the_whole_molecule": {"vibrations": "calculated", "entropy_of_adsorption_J_per_mol_K_at_250_C_and_1_bar": -171, "desorption": {"log10_prefactor_per_second_at_250_C": 17.0, "arrhenius_activation_energy_eV_at_250_C": {"r²SCAN+rVV10": 0.63, "rev-vdW-DF2": 0.59, "optB88-vdW": 0.84, "HSE06-D3(BJ)": 0.76, "ωB97M-V": 0.68}, "log10_rate_constant_per_second": {"r²SCAN+rVV10": [9.5, 11.0, 12.0, 12.6], "rev-vdW-DF2": [10.0, 11.4, 12.3, 12.9], "optB88-vdW": [7.0, 8.9, 10.2, 11.1], "HSE06-D3(BJ)": [8.0, 9.7, 10.9, 11.7], "ωB97M-V": [8.9, 10.5, 11.5, 12.3], "spread": [3.0, 2.5, 2.1, 1.8]}}, "log10_share_of_sites_taken_if_it_did_not_react": {"r²SCAN+rVV10": [-5.2, -6.7, -7.7, -8.4], "rev-vdW-DF2": [-5.6, -7.1, -8.0, -8.6], "optB88-vdW": [-2.6, -4.6, -5.9, -6.9], "HSE06-D3(BJ)": [-3.6, -5.4, -6.6, -7.5], "ωB97M-V": [-4.6, -6.2, -7.3, -8.0], "spread": [3.0, 2.5, 2.1, 1.7]}}}, "run_times": ["placing of the adsorbate's starts, by geometry alone: 4 s on 4 vCPUs (Intel Xeon).", "relaxations with a learned potential, and not DFT, 2 runs (125 atoms): 2 to 58 s each on one shared H100.", "anneals by molecular dynamics, and relaxations with a learned potential, and not DFT (125 atoms): 32 s on one shared H100.", "search for poses with the learned potential PET-MAD-S 1.6.0 and D3 (125 atoms): 1,170 s on 16 vCPUs (Intel Xeon).", "r²SCAN+rVV10 relaxation, with the learned potential PET-MAD choosing the steps, 8 runs (109 to 125 atoms): 41 to 233 s each on 16 vCPUs (AMD EPYC, Intel Xeon).", "r²SCAN+rVV10 single point, with a search for lower electronic states, 3 runs (109 to 125 atoms): 48 to 82 s each on 16 vCPUs (AMD EPYC, Intel Xeon).", "r²SCAN+rVV10 relaxation of a molecule in the DFT code, with the learned potential PET-MAD choosing the steps (16 atoms): 34 s on 8 vCPUs (Intel Xeon).", "r²SCAN+rVV10 single point of a molecule in the DFT code, with a search for lower electronic states (16 atoms): 41 s on 8 vCPUs (Intel Xeon).", "r²SCAN+rVV10 force constants by finite differences in the DFT code, 2 runs (125 atoms): 496 to 827 s each on 16 vCPUs (AMD EPYC, Intel Xeon).", "r²SCAN+rVV10 force constants by finite differences in the DFT code (16 atoms): 1,580 s on 8 vCPUs (Intel Xeon).", "rev-vdW-DF2 single point, with a search for lower electronic states, 2 runs (109 to 125 atoms): 34 to 46 s each on 16 vCPUs (AMD EPYC).", "optB88-vdW single point, with a search for lower electronic states, 2 runs (109 to 125 atoms): 43 to 97 s each on 16 vCPUs (AMD EPYC, Intel Xeon).", "HSE06-D3(BJ) single point, with a search for lower electronic states (109 atoms): 16 s on one H200.", "ωB97M-V single point, with a search for lower electronic states (109 atoms): 32 s on one H200.", "rev-vdW-DF2 single point of a molecule in the DFT code, with a search for lower electronic states (16 atoms): 38 s on 8 vCPUs (Intel Xeon).", "optB88-vdW single point of a molecule in the DFT code, with a search for lower electronic states (16 atoms): 37 s on 8 vCPUs (Intel Xeon).", "HSE06-D3(BJ) single point of a molecule in the DFT code, with a search for lower electronic states (16 atoms): 57 s on 8 vCPUs (Intel Xeon).", "ωB97M-V single point of a molecule in the DFT code, with a search for lower electronic states (16 atoms): 150 s on 8 vCPUs (Intel Xeon).", "HSE06-D3(BJ) single point, with a search for lower electronic states (125 atoms): 230 s on 16 vCPUs (AMD EPYC).", "ωB97M-V single point, with a search for lower electronic states (125 atoms): 823 s on 16 vCPUs (AMD EPYC)."]}